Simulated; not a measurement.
{"formula": "Pd2PtSn", "space_group": "F-43m", "property": "Mössbauer parameters", "of": {"nucleus": "119Sn"}, "method": {"name": "r²SCAN", "program": "dft", "known_error": "In our tests its isomer shifts missed 27 measured ones by 0.12 mm/s on average, and its splittings were typically a quarter off, and too large for tin(II)."}, "notes": ["The parameters are for atoms at rest. Velocities are for the γ ray of 23.87 keV.", "The isomer shift is against CaSnO₃ or SnO₂, from the density at the nucleus by a straight line that is fitted to the measured shifts of 27 sites. How well it ranks similar crystals hasn't been tested.", "The values leave out spin–orbit coupling."], "structure": {"cell": {"a": 6.377}, "sites": [["Pd", "4a", 0, 0, 0], ["Pd", "4c", 0.25, 0.25, 0.25], ["Pt", "4b", 0.5, 0.5, 0.5], ["Sn", "4d", 0.75, 0.75, 0.75]], "relaxed_in": "r²SCAN", "starting_structure": "a calculated one from the Alexandria database"}, "values": {"sites": {"Sn": {"isomer_shift_mm_per_s": 1.35, "quadrupole_splitting_mm_per_s": 0}}}, "ground_state": {"method": "r²SCAN", "program": "dft", "energy_above_hull_meV_per_atom": 63, "magnetic_order": "none"}, "notes_on_the_results": {"notes": ["By Löwdin's projections, Sn's valence shell holds 1.34 s and 2.71 p electrons. These counts move charge from anions to cations, so they compare only between sites with like neighbours, and to about 0.03 electron. In a few test crystals an s electron was worth about +3.6 mm/s of shift, and a p electron −0.4.", "The remaining notes are on the crystal's structure and ground state.", "The crystal lies 63 meV per atom above another structure of this formula, one from Alexandria in space group P4/mmm."]}, "run_times": {"this_property": ["r²SCAN single point with electric field gradients, 2 runs (4 atoms): 12 s (18×18×18 k-mesh) and 40 s (25×25×25 k-mesh) on 4 vCPUs (Intel Xeon).", "r²SCAN single point (4 atoms, 15×15×15 k-mesh): 24 s on 4 vCPUs (Intel Xeon).", "Together these used 5.1 vCPU-minutes."]}}